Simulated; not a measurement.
{"formula": "C11H6F5NO2", "space_group": "P-1", "property": "orbital make-up of the electronic states", "method": {"name": "r²SCAN+rVV10, with Löwdin's projections of the states", "program": "our DFT code", "known_error": "In our tests on 61 crystals, our DFT code and VASP agreed within 0.05 eV on a centre and 1 point on a share nine times in ten, but another choice of orbitals often changes a share by 10 to 60% of itself, and typically moves a centre by 0.1 eV, or by 0.3 for an early metal's d and 0.7 for a metal's p."}, "notes": ["Our DFT code projects the states on free atoms' orbitals, made orthogonal by Löwdin's method, and our own script averages over energy, so counts and shares are approximate.", "A shell's centre is the mean energy of the middle 80% of its filled states, over all its element's atoms, and its marks are the means around their 10% and 90% points. Its count includes its share of the bonds, so a formally empty shell has one too.", "Energies are from the valence-band top, and states are counted down to −12 eV. A shell may have gaps between its marks, so its centre is a mean and needn't be a level. Weight in a distant band can pull a mark far out, and the centre too.", "The shares of the highest filled and the lowest empty state are means over any states that are degenerate with them. Those within 0.3 eV can differ, since a flatter band nearby can outweigh that state.", "The rest of the states lies in shells that aren't named, such as most elements' outer s, or in no orbital, as between the atoms.", "The remaining notes are on the crystal's structure and ground state.", "In a crystal of molecules, the gap in r²SCAN+rVV10 was typically 35 to 45% narrower than by G₀W₀ in our tests."], "caution": "Some of these results are doubtful; see the notes after them.", "structure": {"cell": {"a": 7.104, "b": 8.575, "c": 8.869, "alpha": 109.39, "beta": 91.31, "gamma": 95.18}, "sites": [["C", "2i", 0.1097, 0.3253, 0.2621], ["C", "2i", 0.1384, 0.4989, 0.3317], ["C", "2i", 0.135, 0.2454, 0.1013], ["C", "2i", 0.1735, 0.1444, 0.7326], ["C", "2i", 0.1961, 0.5969, 0.2421], ["C", "2i", 0.1919, 0.3446, 0.0106], ["C", "2i", 0.2247, 0.5196, 0.0799], ["C", "2i", 0.2874, 0.5826, 0.9588], ["C", "2i", 0.292, 0.4515, 0.8199], ["C", "2i", 0.3235, 0.0181, 0.7089], ["C", "2i", 0.375, 0.4643, 0.6744], ["H", "2i", 0.0693, 0.2509, 0.336], ["H", "2i", 0.1195, 0.557, 0.4582], ["H", "2i", 0.1147, 0.1115, 0.0513], ["H", "2i", 0.2226, 0.7304, 0.296], ["H", "2i", 0.3311, 0.7101, 0.9708], ["H", "2i", 0.4756, 0.6274, 0.5848], ["O", "2i", 0.4066, 0.6202, 0.6811], ["O", "2i", 0.4161, 0.3455, 0.5616], ["N", "2i", 0.2317, 0.3031, 0.8489], ["F", "2i", 0.0173, 0.0733, 0.7803], ["F", "2i", 0.1257, 0.1571, 0.5907], ["F", "2i", 0.2626, 0.8784, 0.5903], ["F", "2i", 0.3479, 0.9835, 0.844], ["F", "2i", 0.4894, 0.0786, 0.6745]], "relaxed_in": "r²SCAN+rVV10", "starting_structure": "a measured one from the Crystallography Open Database"}, "values": {"filled_shells": {"C 2p": {"electrons_per_atom": 2.4, "centre_eV": -5.32, "lower_mark_eV": -10.2, "upper_mark_eV": -0.9}, "H 1s": {"electrons_per_atom": 0.6, "centre_eV": -6.1, "lower_mark_eV": -10.1, "upper_mark_eV": -3.2}, "O 2p": {"electrons_per_atom": 4.6, "centre_eV": -4.28, "lower_mark_eV": -8.5, "upper_mark_eV": -1.6}, "N 2p": {"electrons_per_atom": 3.2, "centre_eV": -5.97, "lower_mark_eV": -10.7, "upper_mark_eV": -1.0}, "F 2p": {"electrons_per_atom": 5.1, "centre_eV": -6.6, "lower_mark_eV": -10.3, "upper_mark_eV": -4.7}}, "shares_within_0.3_eV_of_the_valence_band_top_percent": {"C 2p": 83, "N 2p": 11, "O 2p": 4, "F 2p": 1, "the rest": 1}, "shares_within_0.3_eV_of_the_conduction_band_bottom_percent": {"C 2p": 76, "O 2p": 17, "N 2p": 3, "the rest": 4}, "shares_of_the_highest_filled_state_percent": {"C 2p": 92, "O 2p": 5, "N 2p": 2, "the rest": 1}, "shares_of_the_lowest_empty_state_percent": {"C 2p": 75, "O 2p": 18, "N 2p": 2, "the rest": 5}}, "ground_state": {"method": "r²SCAN+rVV10", "program": "our DFT code", "energy_above_hull_meV_per_atom": 263, "magnetic_order": "none"}, "notes_on_the_results": {"notes": ["What a shell has below the lowest energy that is counted, as in the 2s bands of N, O and F, is left out, so its count can be short. That limit may run through a band here, so the marks and centres of C 2p, H 1s, N 2p and F 2p may depend on it.", "The remaining notes are on the crystal's structure and ground state.", "Its volume ends 7% smaller and its cell's a ends 7% shorter than in the measured structure from which it began. The calculation leaves out thermal and zero-point expansion."]}, "run_times": {"this_property": ["Our DFT code, r²SCAN+rVV10 single point with density of states (50 atoms, 36 k-points, 392-point k-mesh for the density of states): 2.7 min on 16 vCPUs (Intel Xeon)."]}}